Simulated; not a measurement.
{"formula": "Ag3InF6", "space_group": "P2_1/c", "property": "refractive index and optical absorption", "method": {"name": "r²SCAN by independent particles, moved to HSE06's gap, without excitons, local fields, phonons or spin–orbit coupling", "program": "dft", "known_error": "In our tests on 54 crystals with direct gaps over 1.2 eV, it missed the refractive index measured below the gap by 3% on average, while Abbe numbers were about a quarter too high, and absorption near the edge was often only half the measured."}, "notes": ["The onsets share the error of HSE06's gap. In our tests on 80 compounds of Cu or Ag, HSE06 missed the measured gap by 0.35 eV on average, and was usually too narrow.", "The remaining notes are on the crystal's structure and ground state.", "r²SCAN puts Cu's and Ag's filled d levels too high, so such a compound's gap is typically 1 to 2 eV too narrow, and can close."], "caution": "Some of these results are doubtful; see the notes after them.", "values": {"refractive_index_at_long_wavelengths": 1.67, "electronic_permittivity": 2.77, "refractive_index_at_589_nm": 1.69, "refractive_index_at_589_nm_by_polarisation": {"at 59° from a": 1.68, "along b": 1.7, "at 27° from c": 1.7}, "birefringence_at_long_wavelengths": 0.019, "birefringence_at_589_nm": 0.021, "abbe_number": null, "onset_of_direct_absorption_at_1_per_μm_eV": 3.36, "onset_above_band_gap_eV": 0.63, "onset_of_direct_absorption_at_10_per_μm_eV": 5.94, "direct_absorption_at_589_nm_per_μm": 0, "efficiency_of_an_ideal_solar_cell_0.5_μm_thick_by_direct_absorption_percent": 2.5}, "structure": {"cell": {"a": 5.768, "b": 6.269, "c": 9.578, "beta": 121.28}, "sites": [["Ag", "2a", 0, 0, 0], ["Ag", "4e", 0.2039, 0.0736, 0.7455], ["In", "2d", 0.5, 0, 0.5], ["F", "4e", 0.1541, 0.1692, 0.4496], ["F", "4e", 0.257, 0.7286, 0.4148], ["F", "4e", 0.4115, 0.0748, 0.2653]], "relaxed_in": "r²SCAN", "starting_structure": "a calculated one from the Materials Project"}, "ground_state": {"method": "r²SCAN", "program": "dft", "energy_above_hull_meV_per_atom": 13, "magnetic_order": "none"}, "notes_on_the_results": {"notes": ["Every transition is moved up by 1.48 eV, which makes the least direct gap 2.73 eV, as in HSE06. That is also its band gap.", "The transition across r²SCAN's least direct gap, at Γ, is forbidden or nearly so: its Kane energy 2|p|²/m is under 0.01 eV. No transition at that point up to 3.0 eV higher has a mean Kane energy of 1 eV.", "Direct absorption that is under 1 per μm, but can still matter in a thick piece, begins at the least direct gap of 2.73 eV.", "Some polarisation reaches 1 per μm at 3.32 eV, and at 3.47 eV all of them do, a spread of 0.15 eV. The first polarisation lies at 5° from a and the last perpendicular to the ab plane, 85° apart.", "Up to 10 eV, the mean ε₂, smoothed by 0.1 eV, has a peak of 1.5 at 8.1 eV.", "The mean index rises by 0.0235 from 656 to 486 nm, for an Abbe number of 29.5, which doesn't count, since the crystal absorbs at or near those wavelengths.", "Sunlight (AM1.5G) offers 3.7 mA/cm² above the band gap of 2.73 eV, of which a film 500 nm thick on a mirror, with no reflection at its front, absorbs 1.1. With only the radiative loss of a perfect absorber with that gap, a film's efficiency would be 2.5%. That is as uncertain as the absorption near the edge.", "The shift exceeds the gap that it corrects, so the strength of the absorption near the edge is uncertain.", "Spin–orbit coupling, which is left out, narrows the band gap by 0.08 eV, and may move the onsets by as much.", "The remaining notes are on the crystal's structure and ground state.", "Learned potentials relaxed some other structures of this formula and put them higher, and DFT didn't calculate them, so one may still be lower."]}, "run_times": {"this_property": ["HSE06 single point with band energies (20 atoms, 60 k-points, bands at 7 k-points): 26 s on 16 vCPUs (AMD EPYC).", "r²SCAN single point with independent-particle optics (20 atoms, 60 k-points, 175 bands, k·p interpolation between the k-points): 84 s on 4 vCPUs (AMD EPYC).", "r²SCAN single point with independent-particle optics (20 atoms, 60 k-points, 1 k-point for the optics, 27 empty bands): 28 s on 4 vCPUs (AMD EPYC).", "Together these used 14 vCPU-minutes."]}}